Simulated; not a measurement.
{"material": "amorphous Ga₀.₆Ti₀.₄O₁.₇ on 4H-SiC", "family": "amorphous insulators on GaN and silicon carbide", "design": {"channel": "4H-SiC", "host": "Ga", "guest": "Ti", "share": 0.4, "nitrogen": 0}, "what": "one cell of amorphous Ga₀.₆Ti₀.₄O₁.₇", "formula": "Ga26Ti17O73", "method": "Quenched from the melt with the learned potential PET-MAD, which also gave the vibrations, and relaxed with its cell in r²SCAN (our DFT code). The gap with vibrations is from one snapshot, so its difference from the gap at rest is noisy. A gap is at Γ. It passes over one filled level for every 20 anions, and up to as many empty ones that are spread over fewer than ten atoms. The optical permittivity is from r²SCAN in VASP.", "check_against_measurements": {"summary": "Barriers for holes were compared with 18 photoemission values from three groups, mostly of simple oxides on GaN. A change of insulator within one group's values was 0.63 eV off, against 1.03 eV for predicting no change, but among the metal oxides alone it was hardly better than predicting no change. Barriers for electrons failed the same check (1.6 eV off, no better than no change), and oxynitrides, the interface's own dipole and the other properties are unchecked.", "properties": {"barrier for holes": {"bar": "missed, with an error in a change of 0.63 eV, where 0.5 was allowed and predicting no change gives 1.03", "least_change_taken_as_resolved": "0.65 eV"}}, "failed": {"barrier for electrons": "an error in a change of 1.63 eV, against a bar of 0.50 and 1.60 for predicting no change"}}, "known_limit": "Against 12 measured cases on GaN and SiC, ten of this method's conduction edges were within about 0.8 eV, as often high as low. MgO's was about 3 eV too low, and that of an oxide of Al and Ti 1.5 eV too high. So a change in the barrier for electrons between insulators was no better than predicting none.", "caveats": ["By our own rule, a cell is partly crystallised if its cations' strongest Bragg peak is over half a perfect crystal's. Glassy ones have 0.15 to 0.4 of it, and some lie between.", "The hybrid's gaps of these glasses can miss those of real films by about 2 eV either way. Silica's is 9.9 eV against a measured 8.9 (Afanas'ev and Stesmans, 2000), and MgO's barriers on GaN are 2.3 eV for holes and 0.1 for electrons, against a measured 1.2 and 2.8 (Supardan and colleagues, 2019)."], "quench_ps": 15.0, "partly_crystallised": false, "density_g_cm3": 4.311, "optical_permittivity_zz": 3.862, "gap_ev": {"r2scan": 3.787, "hse06": 5.023, "dielectric_dependent_pbe0": 5.872, "dielectric_dependent_pbe0_with_vibrations": 5.52}, "cations": {"Ga": {"anions_around": 4.615, "median_bond_angstrom": 1.9}, "Ti": {"anions_around": 5.353, "median_bond_angstrom": 1.933}}, "largest_force_left_ev_angstrom": 0.033, "structure_from_learned_potential": {"lattice_angstrom": [[11.351, 0.0, 0.0], [0.0, 11.351, 0.0], [0.0, 0.0, 11.351]], "sites_fractional": [["O", 0.3442, 0.6383, 0.8031], ["Ti", 0.3797, 0.7291, 0.4304], ["O", 0.1298, 0.0691, 0.5875], ["Ga", 0.7254, 0.0252, 0.9369], ["Ga", 0.936, 0.6252, 0.1954], ["O", 0.0533, 0.8596, 0.4216], ["O", 0.8695, 0.6868, 0.048], ["Ga", 0.3805, 0.2851, 0.6132], ["Ga", 0.5087, 0.0644, 0.7056], ["O", 0.2496, 0.896, 0.1385], ["O", 0.9338, 0.9219, 0.6492], ["O", 0.5474, 0.0089, 0.5637], ["O", 0.7158, 0.1312, 0.0668], ["O", 0.3717, 0.6931, 0.0699], ["Ti", 0.5064, 0.4963, 0.464], ["O", 0.2062, 0.5519, 0.1583], ["O", 0.4904, 0.2855, 0.2132], ["Ga", 0.634, 0.0438, 0.1819], ["O", 0.6337, 0.7048, 0.9645], ["O", 0.5133, 0.2299, 0.6888], ["O", 0.2735, 0.1476, 0.2031], ["Ti", 0.1031, 0.4586, 0.0675], ["O", 0.1437, 0.3102, 0.1482], ["Ga", 0.9003, 0.762, 0.6357], ["O", 0.4266, 0.8622, 0.9122], ["O", 0.978, 0.767, 0.8069], ["Ga", 0.9487, 0.9388, 0.8172], ["Ga", 0.2417, 0.5219, 0.3166], ["O", 0.7722, 0.888, 0.8457], ["Ti", 0.5111, 0.9618, 0.418], ["O", 0.6273, 0.6994, 0.1907], ["Ga", 0.8387, 0.1747, 0.3751], ["Ti", 0.0141, 0.7262, 0.953], ["O", 0.2437, 0.7091, 0.3249], ["O", 0.4536, 0.0849, 0.3287], ["Ga", 0.9169, 0.285, 0.6272], ["O", 0.389, 0.4427, 0.5912], ["O", 0.7742, 0.2646, 0.7109], ["O", 0.5765, 0.0523, 0.8587], ["O", 0.7696, 0.7913, 0.5188], ["Ti", 0.074, 0.1693, 0.2148], ["O", 0.9036, 0.2968, 0.986], ["Ti", 0.3742, 0.2455, 0.327], ["O", 0.4682, 0.6338, 0.5616], ["Ga", 0.1575, 0.3632, 0.7731], ["O", 0.2784, 0.0659, 0.9782], ["Ga", 0.998, 0.8784, 0.2676], ["Ga", 0.155, 0.2086, 0.5024], ["O", 0.362, 0.0316, 0.7646], ["O", 0.7771, 0.3402, 0.3991], ["O", 0.6939, 0.9205, 0.0688], ["O", 0.6257, 0.2969, 0.9274], ["Ti", 0.7384, 0.7732, 0.1074], ["Ga", 0.3194, 0.5835, 0.6536], ["O", 0.0666, 0.3331, 0.5469], ["O", 0.1698, 0.5004, 0.6884], ["O", 0.082, 0.1372, 0.0293], ["O", 0.5832, 0.7844, 0.7102], ["O", 0.9881, 0.9011, 0.9891], ["Ga", 0.2103, 0.0795, 0.7311], ["Ti", 0.6398, 0.31, 0.7706], ["O", 0.0587, 0.0016, 0.1844], ["O", 0.8956, 0.452, 0.6107], ["O", 0.0117, 0.6659, 0.5746], ["O", 0.0964, 0.0277, 0.8352], ["O", 0.9032, 0.1581, 0.5254], ["Ti", 0.5411, 0.3419, 0.0565], ["O", 0.6785, 0.5619, 0.5265], ["O", 0.9137, 0.2123, 0.2277], ["Ga", 0.0532, 0.4999, 0.5651], ["Ga", 0.5276, 0.6408, 0.0791], ["Ga", 0.7747, 0.8741, 0.3803], ["O", 0.505, 0.3259, 0.4324], ["O", 0.1665, 0.3441, 0.9355], ["O", 0.6155, 0.4887, 0.3338], ["O", 0.3173, 0.2022, 0.4887], ["O", 0.5363, 0.7933, 0.4417], ["O", 0.6882, 0.1617, 0.3016], ["Ga", 0.226, 0.7298, 0.1635], ["Ti", 0.2496, 0.2258, 0.0382], ["Ga", 0.7706, 0.5045, 0.3921], ["Ti", 0.1291, 0.9689, 0.0266], ["O", 0.2649, 0.7123, 0.5512], ["O", 0.6896, 0.3589, 0.1536], ["O", 0.1223, 0.5501, 0.4234], ["Ti", 0.6274, 0.3193, 0.3093], ["O", 0.0167, 0.2738, 0.7643], ["O", 0.9715, 0.476, 0.147], ["O", 0.8749, 0.6061, 0.3407], ["O", 0.0567, 0.7424, 0.1791], ["O", 0.4013, 0.5706, 0.363], ["O", 0.8697, 0.0825, 0.8722], ["O", 0.1777, 0.7955, 0.9537], ["Ga", 0.3508, 0.9977, 0.2202], ["Ga", 0.8081, 0.2598, 0.1086], ["Ga", 0.1217, 0.7158, 0.4598], ["Ti", 0.6866, 0.7559, 0.8207], ["O", 0.7921, 0.667, 0.7254], ["O", 0.3952, 0.2676, 0.0062], ["O", 0.0753, 0.5784, 0.9551], ["O", 0.2796, 0.3657, 0.3263], ["O", 0.3666, 0.8905, 0.3633], ["O", 0.0925, 0.1502, 0.3667], ["O", 0.2552, 0.2442, 0.7167], ["Ga", 0.9889, 0.0052, 0.5179], ["Ga", 0.7615, 0.5193, 0.6643], ["O", 0.6412, 0.9413, 0.3144], ["O", 0.6385, 0.4656, 0.7472], ["Ga", 0.6196, 0.7244, 0.5631], ["Ti", 0.3253, 0.7391, 0.9189], ["Ti", 0.4312, 0.0136, 0.9447], ["Ti", 0.9833, 0.1936, 0.9041], ["O", 0.843, 0.8183, 0.2408], ["O", 0.8835, 0.9986, 0.3813], ["O", 0.5057, 0.4892, 0.0447], ["O", 0.4809, 0.0182, 0.1063]]}, "structure_after_r2scan": {"lattice_angstrom": [[11.327, -0.02, -0.044], [-0.02, 11.545, 0.057], [-0.044, 0.057, 11.176]], "sites_fractional": [["O", 0.3527, 0.6337, 0.8032], ["Ti", 0.3791, 0.7298, 0.4255], ["O", 0.1287, 0.0727, 0.5905], ["Ga", 0.7265, 0.0201, 0.938], ["Ga", 0.9368, 0.6215, 0.197], ["O", 0.0571, 0.8606, 0.4199], ["O", 0.8684, 0.6876, 0.0503], ["Ga", 0.3855, 0.2875, 0.608], ["Ga", 0.5134, 0.068, 0.7044], ["O", 0.2462, 0.9024, 0.1293], ["O", 0.9346, 0.9202, 0.6493], ["O", 0.553, 0.008, 0.5647], ["O", 0.7195, 0.1272, 0.0674], ["O", 0.3831, 0.6955, 0.0777], ["Ti", 0.5053, 0.4975, 0.464], ["O", 0.2029, 0.5529, 0.1478], ["O", 0.4909, 0.2819, 0.2164], ["Ga", 0.633, 0.0444, 0.1821], ["O", 0.6341, 0.7058, 0.9683], ["O", 0.5167, 0.2302, 0.6878], ["O", 0.2701, 0.1494, 0.202], ["Ti", 0.097, 0.4564, 0.0658], ["O", 0.1376, 0.3101, 0.1463], ["Ga", 0.9045, 0.7605, 0.637], ["O", 0.4135, 0.8656, 0.9103], ["O", 0.9843, 0.7653, 0.804], ["Ga", 0.9521, 0.9347, 0.8185], ["Ga", 0.2432, 0.5249, 0.309], ["O", 0.7772, 0.8839, 0.85], ["Ti", 0.5111, 0.961, 0.4186], ["O", 0.6349, 0.6994, 0.1999], ["Ga", 0.8372, 0.1733, 0.3778], ["Ti", 0.013, 0.7154, 0.9525], ["O", 0.2459, 0.7099, 0.3156], ["O", 0.4478, 0.0845, 0.3333], ["Ga", 0.916, 0.2902, 0.6246], ["O", 0.389, 0.4439, 0.5912], ["O", 0.778, 0.2682, 0.7165], ["O", 0.5774, 0.0487, 0.8604], ["O", 0.7708, 0.7907, 0.5207], ["Ti", 0.0704, 0.1708, 0.2147], ["O", 0.8982, 0.2991, 0.9829], ["Ti", 0.367, 0.2441, 0.3231], ["O", 0.4696, 0.6324, 0.5596], ["Ga", 0.1587, 0.3632, 0.7681], ["O", 0.2783, 0.0778, 0.9727], ["Ga", 0.0019, 0.877, 0.2642], ["Ga", 0.1521, 0.2118, 0.5061], ["O", 0.3656, 0.0371, 0.7625], ["O", 0.7765, 0.3394, 0.4046], ["O", 0.6898, 0.9195, 0.0711], ["O", 0.6246, 0.2971, 0.9311], ["Ti", 0.7407, 0.776, 0.1123], ["Ga", 0.3207, 0.5823, 0.6521], ["O", 0.0666, 0.3377, 0.5444], ["O", 0.1708, 0.5013, 0.686], ["O", 0.078, 0.1414, 0.0255], ["O", 0.586, 0.7809, 0.7119], ["O", 0.9986, 0.894, 0.9881], ["Ga", 0.2126, 0.0832, 0.7346], ["Ti", 0.6411, 0.3115, 0.7719], ["O", 0.0543, 0.0059, 0.184], ["O", 0.8957, 0.4545, 0.6096], ["O", 0.012, 0.6657, 0.5702], ["O", 0.1027, 0.0181, 0.8369], ["O", 0.9035, 0.1608, 0.5298], ["Ti", 0.5402, 0.3452, 0.0601], ["O", 0.6783, 0.5632, 0.5252], ["O", 0.9105, 0.2125, 0.2288], ["Ga", 0.0529, 0.5029, 0.5607], ["Ga", 0.5355, 0.6388, 0.0879], ["Ga", 0.7764, 0.8781, 0.3836], ["O", 0.5037, 0.3262, 0.4399], ["O", 0.168, 0.3494, 0.933], ["O", 0.6131, 0.4828, 0.3325], ["O", 0.3137, 0.2061, 0.4862], ["O", 0.534, 0.7957, 0.4436], ["O", 0.6855, 0.1612, 0.3064], ["Ga", 0.2225, 0.7324, 0.1506], ["Ti", 0.2478, 0.2324, 0.0346], ["Ga", 0.7689, 0.5015, 0.3913], ["Ti", 0.1276, 0.9795, 0.0252], ["O", 0.2658, 0.7099, 0.5477], ["O", 0.6886, 0.3555, 0.1572], ["O", 0.1234, 0.5523, 0.417], ["Ti", 0.6246, 0.3152, 0.318], ["O", 0.0189, 0.2718, 0.7623], ["O", 0.9688, 0.4736, 0.1526], ["O", 0.8692, 0.6067, 0.3404], ["O", 0.0541, 0.74, 0.1817], ["O", 0.4017, 0.5726, 0.359], ["O", 0.871, 0.0776, 0.8728], ["O", 0.182, 0.7559, 0.9707], ["Ga", 0.3483, 0.9992, 0.22], ["Ga", 0.8039, 0.2591, 0.1079], ["Ga", 0.122, 0.716, 0.4542], ["Ti", 0.6914, 0.7532, 0.8231], ["O", 0.7953, 0.6643, 0.7289], ["O", 0.3922, 0.2781, 0.008], ["O", 0.0523, 0.5651, 0.9468], ["O", 0.2832, 0.3705, 0.3183], ["O", 0.3667, 0.8891, 0.3574], ["O", 0.0907, 0.1525, 0.3686], ["O", 0.2568, 0.246, 0.7137], ["Ga", 0.9886, 0.0085, 0.521], ["Ga", 0.7626, 0.5206, 0.6658], ["O", 0.6413, 0.9428, 0.3157], ["O", 0.6381, 0.4638, 0.7458], ["Ga", 0.6209, 0.7229, 0.5626], ["Ti", 0.3333, 0.7296, 0.9222], ["Ti", 0.4273, 0.0139, 0.941], ["Ti", 0.9751, 0.1958, 0.9019], ["O", 0.8447, 0.8244, 0.2429], ["O", 0.882, 0.0023, 0.387], ["O", 0.5086, 0.4916, 0.0502], ["O", 0.4784, 0.0208, 0.106]]}, "run_times": ["r²SCAN and HSE06 on the channel's crystal in our DFT code (8 atoms): 8 s on 16 vCPUs (Intel Xeon).", "melt, quench and vibrations of the glass with PET-MAD, 6 runs (116 atoms): 2,229 to 3,043 s each on 4 vCPUs (AMD EPYC).", "r²SCAN relaxation of the glass in our DFT code, 6 runs (116 atoms): 221 to 448 s each on 16 vCPUs (AMD EPYC).", "levels of the glass in our DFT code, once with HSE06 and twice with dielectric-dependent PBE0, 6 runs (116 atoms): 527 to 951 s each on 16 vCPUs (AMD EPYC, Intel Xeon).", "melt and quench of the insulator on the channel with PET-MAD, 10 runs (288 atoms): 1,259 to 1,752 s each on 16 vCPUs (AMD EPYC).", "r²SCAN relaxation of the stack in our DFT code, 10 runs (384 atoms): 227 to 689 s each on 16 vCPUs (AMD EPYC, Intel Xeon)."]}